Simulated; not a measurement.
{"formula": "Eu4OBr6", "space_group": "P6_3mc", "property": "a calculation that gave no result", "of": {"calculation": "a search for hops in a learned potential", "settings": {"ion": "Br", "by": "interstitial"}}, "method": {"name": "a search for hops in a learned potential, for the crystal as relaxed in r²SCAN+rVV10", "program": "UPET 0.3.1, and the DFT code"}, "notes": ["The remaining notes are on the crystal's structure and ground state.", "r²SCAN can make the volume of a compound of divalent Eu 5% too small.", "r²SCAN puts europium's filled 4f states too high, so the real gap may be much wider than r²SCAN's.", "r²SCAN+rVV10 can choose the wrong magnetic order, or give one to a crystal that really has none."], "structure": {"cell": {"a": 9.734, "c": 7.421}, "sites": [["Eu", "2b", "1/3", "2/3", 0], ["Eu", "6c", 0.2002, 0.7998, 0.4151], ["O", "2b", "1/3", "2/3", 0.3149], ["Br", "6c", 0.1376, 0.8624, 0.028], ["Br", "6c", 0.4668, 0.5332, 0.7102]], "relaxed_in": "r²SCAN+rVV10", "starting_structure": "a measured one from the Crystallography Open Database"}, "ground_state": {"method": "r²SCAN+rVV10", "program": "dft", "energy_above_hull_meV_per_atom": 0, "magnetic_order": "ferromagnetic"}, "notes_on_the_results": {"notes": ["No barrier is given for interstitial Br, since the search in the learned potential failed to reach the saddle of a hop that may decide the barrier. So DFT had no sound path to calculate. The search ran in the learned potential PET-OMat, in a supercell of 66 atoms that repeats every 12.2 Å, with the crystal's lattice held. The interstitial and its saddles were then relaxed again in a cell of 264 atoms (20.8 Å), whose energies are given. The potential has no notion of charge. The interstitial can rest in several forms. Form A is at (0.09, 0.05, 0.22), with 3 Eu at 3.11 to 3.25 Å and 6 Br at 3.21 to 3.64 Å. Form B, which is 0.03 eV higher, is at (0.00, 0.00, 0.25), with 3 Eu at 3.29 to 3.34 Å and 6 Br at 3.36 Å. Form C, which is as low, is a pair of Br atoms 3.23 Å apart that share one Br1 site. Energies are counted from the interstitial's lowest form. The interstitial's lowest hops are one from form A to form B, of 0.81 Å, with its saddle at 0.04 eV; one from form C to form B, in which 2 atoms move, but not in step, by 1.30 and 0.81 Å, at 0.04 eV; one from form B to form B, in which 2 atoms move together, by 3.09 and 2.85 Å, at 0.28 eV; one from form A to form C, in which 3 atoms move together, by 3.08, 2.47 and 1.30 Å, at 0.29 eV; one from form A to form B, in which 2 atoms move together, by 3.09 and 2.47 Å, at 0.29 eV. Of 24 candidate hops, 13 were followed to a saddle, and 1 of those proved to be several hops in a row. As the potential relaxes them, without DFT, the hops that it followed to a saddle cross the crystal along c at 0.28 eV, which is at best an upper limit. That figure doesn't count as a value. Halfway along, and roughly relaxed by the potential in the smaller cell, one hop whose saddle wasn't reached lies at 0.34 eV. The search broke down there, so that is no result. Every barrier, place, length and energy here, but the perfect crystal's, comes from structures that the learned potential relaxed and DFT didn't. Fixed settings of the search for hops, unless a run says otherwise: BFGS relaxes the defect's forms to 0.015 eV/Å or for 150 steps, whichever comes first. Each hop is first relaxed halfway along, in up to 5 of the roomiest ways past the atoms in between. Only hops that may bear on a barrier, and a few more, get a band, by one of those ways. Another way gets one only if its middle lies below that band's top, so a lower way can be missed. A band starts with 5 to 9 images between its ends, and has springs of 1 eV/Å² and the improved tangent. FIRE moves it to 0.3 eV/Å or for 25 steps, and then, with its top image climbing and looser limits for the others, to 0.04 eV/Å or for 80 steps. A band that passes a resting place is split there. A top image that hasn't settled is then moved on its own, by BFGS. A hop is given up if its ends relax to other places, if over 0.12 eV/Å is left on its top image, or if an atom jumps over 2.2 Å between images. In a larger cell BFGS relaxes each form and saddle to 0.01 eV/Å or for 110 steps, with a saddle kept from moving along its unstable mode, or along its band if none is found. It counts as lost there if its fastest atom's distance to one of its 4 nearest neighbours changes by over 0.3 Å. Any band still running 120 minutes into the search is stopped, and so is any relaxation at 180 minutes. Fixed settings of the denser bands in PET-OMat: up to 12 hops that still have no saddle, and may decide the easiest path or the barrier that was asked for, get such bands from two starts, and keep the lower. Those have 7 to 35 images between their ends, whatever number the run has set, and springs of 5 eV/Å². FIRE moves them whole for up to 250 steps, and only then do their top images climb, by BFGS. They are given up 220 minutes into the search, and in this potential the search's other two limits on time are 180 minutes longer than usual. Within one search, any second potential only recalculates the energies, with no atom moved, and its figures aren't given here."]}, "run_times": {"this_calculation": ["The learned potential PET-OMat, relaxations and nudged elastic bands for an interstitial's hops, then single points of the smaller cell in MACE-MPA-0 (67 atoms, at least 13 paths, minima and saddles relaxed again with 265 atoms): 4.6 min on 16 vCPUs (Intel Xeon)."]}}